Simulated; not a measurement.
{"formula": "(NH4)2S2O8", "space_group": "P2_1/c", "property": "phonon spectrum", "method": {"name": "harmonic phonons by finite displacements in r²SCAN+rVV10", "program": "The DFT code for the forces and phonopy 4.13 for the interpolation, with our own scripts for the force constants and sums", "known_error": "In our tests of r²SCAN on insulators without moments, the highest optical frequency at Γ, without any longitudinal shift, was typically 1.3% from the measured one (91 crystals) and the entropy at 298 K 1.2% (62), with nine in ten within about 6 and 4%, but one soft polar mode was 30% too low."}, "notes": ["The force constants are from frozen waves at 8 distinct wavevectors, on a superlattice that is at least 12 Å across.", "The LO–TO splitting is from Born charges and ε∞ found by perturbation theory with r²SCAN.", "The optical frequencies at Γ are without the shift of the longitudinal modes.", "The sums over the modes are given whether or not the crystal survives to each temperature, and leave out anharmonicity and thermal expansion.", "The low modes, which move whole molecules or free atoms against one another, weren't tested against measurement.", "An instability between the calculated wavevectors could be missed, as could a weak one to a uniform strain.", "The Debye temperature is that of a Debye spectrum with the same mean frequency, and can lie far from the usual one, which rests on the sound waves.", "The dispersion's lines are in the reciprocal axes of the conventional cell, and run from Γ up to the wave that doubles the primitive cell. A point with * is interpolated, which is least sure for the lowest branches, and can make a real mode imaginary. At ζ = 0 the longitudinal modes have their shift for that direction. Only the lowest and the highest modes are listed, and … stands for the rest.", "Wavevectors q are in the reciprocal axes of the conventional cell.", "The remaining notes are on the crystal's structure and ground state.", "In a crystal of molecules, the gap in r²SCAN+rVV10 was typically 35 to 45% narrower than by G₀W₀ in our tests."], "caution": "Some of these results are doubtful; see the notes after them.", "values": {"has_imaginary_modes": false, "highest_frequency_cm-1": 3464, "optical_frequencies_at_gamma_cm-1": [54, 61, 68, 79, 85, 92, 98, 102, 103, 108, 112, 115, 119, 136, 141, 148, 148, 166, 174, 179, 183, 189, 197, 198, 202, 203, 206, 222, 229, 234, 238, 239, 241, 244, 249, 309, 310, 319, 326, 334, 340, 349, 354, 367, 368, 395, 395, 424, 424, 429, 431, 542, 548, 549, 553, 554, 559, 559, 561, 578, 581, 622, 636, 665, 678, 754, 757, 836, 839, 1045, 1048, 1071, 1074, 1230, 1231, 1232, 1254, 1288, 1291, 1294, 1324, 1432, 1435, 1448, 1455, 1461, 1465, 1466, 1467, 1479, 1486, 1491, 1507, 1707, 1709, 1710, 1719, 1728, 1731, 1732, 1738, 3283, 3283, 3288, 3292, 3334, 3337, 3349, 3351, 3386, 3387, 3389, 3391, 3448, 3450, 3454, 3454], "highest_longitudinal_frequency_at_gamma_cm-1": 3464, "frequencies_at_zone_boundary_cm-1": {"q = (0, 1/2, 0)": [42, 42, 63, 63, 66, 66, 73, 73, 85, 85, 102, 102, 110, 110, 115, 115, 134, 134, 149, 149, 169, 169, 186, 186, 192, 192, 198, 198, 207, 207, 231, 231, 239, 239, 244, 244, 252, 252, 319, 319, 324, 324, 327, 327, 350, 350, 368, 368, 395, 395, 424, 424, 430, 430, 545, 545, 552, 552, 558, 558, 561, 561, 581, 581, 629, 629, 693, 693, 756, 756, 838, 838, 1050, 1050, 1073, 1073, 1230, 1230, 1243, 1243, 1291, 1291, 1322, 1322, 1436, 1436, 1458, 1458, 1459, 1459, 1468, 1468, 1485, 1485, 1501, 1501, 1709, 1709, 1717, 1717, 1725, 1725, 1736, 1736, 3286, 3286, 3290, 3290, 3335, 3335, 3351, 3351, 3387, 3387, 3391, 3391, 3451, 3451, 3456, 3456], "q = (1/2, 0, 0)": [44, 63, 64, 67, 68, 70, 80, 86, 89, 91, 92, 105, 114, 116, 120, 132, 140, 150, 155, 159, 170, 172, 177, 184, 188, 202, 208, 211, 214, 216, 222, 225, 237, 238, 238, 242, 242, 257, 310, 310, 314, 318, 334, 341, 355, 355, 363, 364, 393, 394, 426, 426, 431, 432, 541, 548, 548, 550, 553, 558, 561, 561, 582, 585, 624, 640, 668, 675, 754, 757, 836, 838, 1047, 1048, 1071, 1074, 1227, 1228, 1241, 1278, 1279, 1298, 1312, 1331, 1439, 1444, 1445, 1447, 1463, 1466, 1467, 1470, 1482, 1491, 1494, 1494, 1702, 1710, 1714, 1725, 1731, 1732, 1732, 1734, 3283, 3286, 3288, 3289, 3334, 3334, 3358, 3362, 3384, 3385, 3392, 3401, 3450, 3452, 3454, 3462], "q = (0, 0, 1/2)": [45, 45, 56, 56, 74, 74, 79, 79, 102, 102, 104, 104, 110, 110, 120, 120, 141, 141, 168, 168, 172, 172, 186, 186, 187, 187, 206, 206, 211, 211, 223, 223, 234, 234, 245, 245, 259, 259, 310, 310, 323, 323, 337, 337, 356, 356, 368, 368, 391, 391, 426, 426, 431, 431, 544, 544, 554, 554, 556, 556, 560, 560, 582, 582, 628, 628, 683, 683, 755, 755, 837, 837, 1051, 1051, 1074, 1074, 1231, 1231, 1256, 1256, 1295, 1295, 1312, 1312, 1438, 1438, 1446, 1446, 1464, 1464, 1470, 1470, 1488, 1488, 1503, 1503, 1706, 1706, 1717, 1717, 1730, 1730, 1734, 1734, 3283, 3283, 3290, 3290, 3335, 3335, 3354, 3354, 3386, 3386, 3401, 3401, 3450, 3450, 3458, 3458], "q = (1/2, 1/2, 1/2)": [53, 53, 65, 65, 66, 66, 78, 78, 86, 86, 96, 96, 108, 108, 112, 112, 141, 141, 149, 149, 177, 177, 180, 180, 191, 191, 206, 206, 208, 208, 218, 218, 239, 239, 244, 244, 250, 250, 314, 314, 323, 323, 326, 326, 352, 352, 368, 368, 395, 395, 425, 425, 431, 431, 545, 545, 550, 550, 556, 556, 560, 560, 586, 586, 632, 632, 672, 672, 756, 756, 837, 837, 1046, 1046, 1073, 1073, 1239, 1239, 1247, 1247, 1299, 1299, 1312, 1312, 1447, 1447, 1453, 1453, 1463, 1463, 1465, 1465, 1486, 1486, 1491, 1491, 1710, 1710, 1722, 1722, 1723, 1723, 1735, 1735, 3286, 3286, 3287, 3287, 3335, 3335, 3356, 3356, 3385, 3385, 3400, 3400, 3451, 3451, 3452, 3452], "q = (0, 1/2, 1/2)": [54, 54, 64, 64, 74, 74, 76, 76, 93, 93, 102, 102, 109, 109, 123, 123, 146, 146, 164, 164, 175, 175, 178, 178, 184, 184, 210, 210, 214, 214, 221, 221, 235, 235, 237, 237, 265, 265, 320, 320, 324, 324, 327, 327, 354, 354, 369, 369, 391, 391, 426, 426, 431, 431, 545, 545, 547, 547, 558, 558, 560, 560, 583, 583, 630, 630, 682, 682, 756, 756, 838, 838, 1050, 1050, 1074, 1074, 1236, 1236, 1246, 1246, 1302, 1302, 1306, 1306, 1441, 1441, 1451, 1451, 1461, 1461, 1467, 1467, 1491, 1491, 1496, 1496, 1710, 1710, 1720, 1720, 1723, 1723, 1735, 1735, 3286, 3286, 3288, 3288, 3335, 3335, 3353, 3353, 3386, 3386, 3397, 3397, 3451, 3451, 3458, 3458], "q = (1/2, 0, 1/2)": [57, 57, 62, 62, 66, 66, 74, 74, 83, 83, 97, 97, 108, 108, 113, 113, 138, 138, 154, 154, 172, 172, 183, 183, 187, 187, 208, 208, 212, 212, 218, 218, 236, 236, 249, 249, 252, 252, 310, 310, 318, 318, 337, 337, 351, 351, 368, 368, 395, 395, 425, 425, 431, 431, 544, 544, 552, 552, 554, 554, 561, 561, 587, 587, 629, 629, 674, 674, 755, 755, 837, 837, 1046, 1046, 1073, 1073, 1234, 1234, 1253, 1253, 1291, 1291, 1322, 1322, 1444, 1444, 1450, 1450, 1464, 1464, 1466, 1466, 1485, 1485, 1494, 1494, 1706, 1706, 1718, 1718, 1732, 1732, 1733, 1733, 3284, 3284, 3290, 3290, 3335, 3335, 3356, 3356, 3385, 3385, 3402, 3402, 3449, 3449, 3454, 3454], "q = (1/2, 1/2, 0)": [57, 57, 70, 70, 72, 72, 84, 84, 92, 92, 97, 97, 105, 105, 130, 130, 150, 150, 161, 161, 165, 165, 181, 181, 200, 200, 209, 209, 213, 213, 221, 221, 232, 232, 240, 240, 253, 253, 314, 314, 322, 322, 327, 327, 355, 355, 364, 364, 394, 394, 426, 426, 432, 432, 545, 545, 551, 551, 555, 555, 559, 559, 584, 584, 632, 632, 673, 673, 756, 756, 837, 837, 1047, 1047, 1073, 1073, 1226, 1226, 1264, 1264, 1291, 1291, 1315, 1315, 1445, 1445, 1453, 1453, 1462, 1462, 1465, 1465, 1487, 1487, 1493, 1493, 1710, 1710, 1720, 1720, 1726, 1726, 1734, 1734, 3285, 3285, 3288, 3288, 3334, 3334, 3359, 3359, 3384, 3384, 3396, 3396, 3452, 3452, 3456, 3456]}, "dispersion_cm-1": {"(ζ, 0, 0)": {"ζ = 0": [0, 0, 0, 54, 63, 68, 79, 85, 92, 98, 102, 103, 108, 112, 115, 119, 136, "…", 3391, 3448, 3450, 3454, 3463], "ζ = 1/4*": [32, 40, 55, 64, 68, 74, 74, 82, 85, 89, 93, 97, 112, 118, 120, "…", 3397, 3450, 3450, 3454, 3462], "ζ = 1/2": [44, 63, 64, 67, 68, 70, 80, 86, 89, 91, 92, 105, 114, 116, 120, "…", 3401, 3450, 3452, 3454, 3462]}, "(0, ζ, 0)": {"ζ = 0": [0, 0, 0, 54, 61, 68, 79, 85, 92, 98, 102, 103, 108, 112, 116, 119, 137, "…", 3394, 3448, 3453, 3454, 3456], "ζ = 1/4*": [23, 34, 42, 51, 62, 74, 77, 79, 84, 98, 99, 106, 108, 109, 115, "…", 3393, 3449, 3452, 3455, 3456], "ζ = 1/2": [42, 42, 63, 63, 66, 66, 73, 73, 85, 85, 102, 102, 110, 110, 115, 115, 134, 134, 149, 149, 169, 169, 186, 186, 192, 192, 198, 198, 207, 207, "…", 3351, 3351, 3387, 3387, 3391, 3391, 3451, 3451, 3456, 3456]}, "(0, 0, ζ)": {"ζ = 0": [0, 0, 0, 54, 68, 69, 79, 85, 92, 98, 102, 103, 108, 112, 115, 122, 136, "…", 3411, 3448, 3450, 3454, 3461], "ζ = 1/4*": [24, 30, 54, 59, 64, 72, 74, 85, 92, 101, 102, 104, 112, 113, 116, "…", 3408, 3450, 3450, 3456, 3460], "ζ = 1/2": [45, 45, 56, 56, 74, 74, 79, 79, 102, 102, 104, 104, 110, 110, 120, 120, 141, 141, 168, 168, 172, 172, 185, 185, 187, 187, 206, 206, 211, 211, "…", 3354, 3354, 3386, 3386, 3401, 3401, 3450, 3450, 3458, 3458]}}, "density_of_states": {"bin_width_cm-1": 200, "percent_of_modes": [22, 20, 12, 5, 2, 3, 7, 10, 7, 0, 0, 0, 0, 0, 0, 0, 10, 4]}, "mean_frequency_cm-1": 1023, "mean_frequency_by_element_cm-1": {"N": 634, "H": 1740, "S": 662, "O": 494}, "debye_temperature_of_the_mean_frequency_K": 1963, "widest_gap_cm-1": 1545, "branch_groups": [{"branches": 38, "range_cm-1": [0, 288], "kinetic_energy_percent": {"O": 48, "N": 24, "H": 18, "S": 10}}, {"branches": 8, "range_cm-1": [308, 356], "kinetic_energy_percent": {"H": 71, "O": 24}}, {"branches": 2, "range_cm-1": [363, 371], "kinetic_energy_percent": {"H": 91}}, {"branches": 2, "range_cm-1": [391, 396], "kinetic_energy_percent": {"O": 97}}, {"branches": 4, "range_cm-1": [424, 432], "kinetic_energy_percent": {"O": 96}}, {"branches": 8, "range_cm-1": [540, 564], "kinetic_energy_percent": {"O": 81, "S": 18}}, {"branches": 2, "range_cm-1": [578, 587], "kinetic_energy_percent": {"O": 78, "S": 21}}, {"branches": 2, "range_cm-1": [622, 640], "kinetic_energy_percent": {"O": 57, "S": 42}}, {"branches": 2, "range_cm-1": [665, 714], "kinetic_energy_percent": {"O": 56, "S": 43}}, {"branches": 2, "range_cm-1": [754, 757], "kinetic_energy_percent": {"O": 90, "S": 10}}, {"branches": 2, "range_cm-1": [836, 839], "kinetic_energy_percent": {"O": 92}}, {"branches": 2, "range_cm-1": [1045, 1060], "kinetic_energy_percent": {"O": 93}}, {"branches": 2, "range_cm-1": [1071, 1076], "kinetic_energy_percent": {"O": 88, "S": 12}}, {"branches": 8, "range_cm-1": [1226, 1331], "kinetic_energy_percent": {"O": 54, "S": 43}}, {"branches": 8, "range_cm-1": [1432, 1472], "kinetic_energy_percent": {"H": 85, "N": 13}}, {"branches": 4, "range_cm-1": [1479, 1507], "kinetic_energy_percent": {"H": 86, "N": 13}}, {"branches": 8, "range_cm-1": [1702, 1738], "kinetic_energy_percent": {"H": 100}}, {"branches": 4, "range_cm-1": [3283, 3293], "kinetic_energy_percent": {"H": 97}}, {"branches": 2, "range_cm-1": [3334, 3337], "kinetic_energy_percent": {"H": 94}}, {"branches": 2, "range_cm-1": [3349, 3371], "kinetic_energy_percent": {"H": 93}}, {"branches": 4, "range_cm-1": [3384, 3420], "kinetic_energy_percent": {"H": 92}}, {"branches": 4, "range_cm-1": [3448, 3464], "kinetic_energy_percent": {"H": 92}}], "zero_point_energy_meV_per_atom": 190.3, "vibrational_free_energy_meV_per_atom": {"50 K": 190, "100 K": 189, "200 K": 181, "298 K": 169, "600 K": 108, "1000 K": -14}, "vibrational_entropy_J_per_K_mol_atoms": {"50 K": 1.4, "100 K": 4.3, "200 K": 9.8, "298 K": 14.2, "600 K": 24.4, "1000 K": 33.8}, "isochoric_heat_capacity_J_per_K_mol_atoms": {"50 K": 2.7, "100 K": 5.9, "200 K": 9.9, "298 K": 12.3, "600 K": 16.8, "1000 K": 19.9}, "isochoric_specific_heat_at_298_K_J_per_g_K": 1.08, "mean_on_site_force_constant_N_per_m": {"N": 1066, "H": 269, "S": 1253, "O": 367}, "rms_displacement_along_one_axis_at_298_K_Å": {"N": 0.148, "H": 0.244, "S": 0.125, "O": 0.159}, "rms_displacement_along_one_axis_at_0_K_Å": {"N": 0.076, "H": 0.163, "S": 0.05, "O": 0.072}, "rms_displacement_by_axis_at_298_K_Å": {"N": {"a": 0.151, "b": 0.146, "c": 0.15}, "H": {"a": 0.24, "b": 0.239, "c": 0.256}, "S": {"a": 0.126, "b": 0.129, "c": 0.116}, "O": {"a": 0.154, "b": 0.162, "c": 0.151}}}, "structure": {"cell": {"a": 6.157, "b": 7.791, "c": 9.379, "beta": 126.75}, "sites": [["N", "4e", 0.0678, 0.1121, 0.3403], ["H", "4e", 0.0459, 0.7085, 0.2476], ["H", "4e", 0.0582, 0.5159, 0.1739], ["H", "4e", 0.1939, 0.0627, 0.3133], ["H", "4e", 0.1774, 0.1569, 0.4686], ["S", "4e", 0.4253, 0.6503, 0.6388], ["O", "4e", 0.2404, 0.5921, 0.6747], ["O", "4e", 0.291, 0.1602, 0.7073], ["O", "4e", 0.3369, 0.7045, 0.0203], ["O", "4e", 0.4087, 0.0193, 0.0253]], "relaxed_in": "r²SCAN+rVV10", "starting_structure": "a measured one from the Crystallography Open Database"}, "ground_state": {"method": "r²SCAN+rVV10", "program": "dft", "energy_above_hull_meV_per_atom": 126, "magnetic_order": "none"}, "notes_on_the_results": {"notes": ["The zone's boundary is listed only where a wave doubles the cell. The softest mode there has 59% of its kinetic energy on O, 24% on S and 12% on N. H moves furthest.", "The displacements are rough, since they rest on long waves that slide layers, chains or molecules past one another."]}, "run_times": {"this_property": ["r²SCAN+rVV10 single point, 272 runs: from 5 s (40 atoms, 32 k-points) to 53 s (80 atoms, 16 k-points) on 16 vCPUs, summing to 99 min.", "r²SCAN DFPT permittivity and Born charges with their ground state (40 atoms, 36 k-points, further k-points of its own for the field's response): 21 s on 16 vCPUs (Intel Xeon).", "phonopy, phonon spectrum and thermal properties from given force constants (40 atoms): 15 s on 4 vCPUs (AMD EPYC).", "phonopy, phonon density of states from given force constants (40 atoms): 5 s on 4 vCPUs (AMD EPYC).", "phonopy, phonon dispersion from given force constants (40 atoms): 2 s on 4 vCPUs (AMD EPYC).", "Together these used 26 vCPU-hours."]}}